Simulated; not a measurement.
{"formula": "MnSbS3", "space_group": "Pnma", "property": "a calculation that gave no result", "of": {"calculation": "the electrons' response", "settings": {"functional": "hse06"}}, "method": {"name": "the electrons' response in HSE06, for the crystal as relaxed in r²SCAN+rVV10", "program": "dft"}, "notes": ["The remaining notes are on the crystal's structure and ground state.", "r²SCAN+rVV10 can give a metal moments that are too large, or that the real one lacks, and can choose the wrong order."], "caution": "The crystal's structure or ground state is in some doubt; see the notes after the results.", "structure": {"cell": {"a": 8.684, "b": 3.737, "c": 12.821}, "sites": [["Mn", "4c", 0.1448, 0.25, 0.0432], ["Sb", "4c", 0.0223, 0.25, 0.6474], ["S", "4c", 0.1661, 0.25, 0.4785], ["S", "4c", 0.2878, 0.25, 0.2008], ["S", "4c", 0.5065, 0.25, 0.6076]], "relaxed_in": "r²SCAN+rVV10", "starting_structure": "a calculated one from the Alexandria database"}, "ground_state": {"method": "r²SCAN+rVV10", "program": "dft", "energy_above_hull_meV_per_atom": 6, "magnetic_order": "antiferromagnetic"}, "notes_on_the_results": {"notes": ["It was stopped before it finished.", "The remaining notes are on the crystal's structure and ground state.", "Against the structure on which the magnetic orders were first compared, the lowest one's relaxation strains the crystal by up to 1.2% and shifts atoms by up to 0.07 Å.", "The ground state's bands, in r²SCAN+rVV10, touch or overlap only slightly, and that functional can close a real gap."]}, "run_times": {"this_calculation": ["HSE06 single point (40 atoms, 18 k-points, spin-polarised): 2.6 min on 16 vCPUs (Intel Xeon).", "HSE06 DFPT permittivity and Born charges with their ground state, unfinished (40 atoms, 18 k-points, spin-polarised): 11 h on 32 vCPUs (Intel Xeon).", "Together these used 365 vCPU-hours."]}}